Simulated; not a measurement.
{"formula": "SrZrF6", "space_group": "R-3m", "property": "electric field gradients and quadrupole couplings", "method": {"name": "r²SCAN", "program": "dft", "known_error": "In our tests on 74 crystals, 83 quadrupole couplings of various elements lay typically 10% from the measured ones, and within 25% four times in five, though small ones can be far off."}, "notes": ["The gradients are for atoms at rest. Vzz is the tensor's principal value of largest size. A coupling is the size of eQVzz/h, for the isotope's tabulated quadrupole moment Q (Stone, IAEA, INDC(NDS)-0833, 2021).", "The remaining notes are on the crystal's structure and ground state.", "The gap of a halide in r²SCAN is typically 25 to 35% too narrow, by our tests."], "caution": "The crystal's structure or ground state is in some doubt; see the notes after the results.", "structure": {"cell": {"a": 7.281, "c": 7.406}, "sites": [["Sr", "3a", 0, 0, 0], ["Zr", "3b", 0, 0, 0.5], ["F", "18h", 0.1244, 0.8756, 0.6695]], "relaxed_in": "r²SCAN", "starting_structure": "a guess, made by putting other elements into a known structure and scaling its cell"}, "values": {"sites": {"Sr": {"Vzz_1e21_V_per_m2": 7.53, "asymmetry": 0.0, "Vzz_axis": "along c", "isotope": "87Sr", "quadrupole_coupling_size_MHz": 55.5, "highest_NQR_line_MHz": 9.25}, "Zr": {"Vzz_1e21_V_per_m2": -7.02, "asymmetry": 0.0, "isotope": "91Zr", "quadrupole_coupling_size_MHz": 29.9, "highest_NQR_line_MHz": 8.96}, "F": {"Vzz_1e21_V_per_m2": -3.22, "asymmetry": 0.55}}}, "ground_state": {"method": "r²SCAN", "program": "dft", "energy_above_hull_meV_per_atom": 93, "magnetic_order": "none"}, "notes_on_the_results": {"notes": ["The remaining notes are on the crystal's structure and ground state.", "The crystal lies 93 meV per atom above another structure of this formula, one from the Materials Project in space group Cmme."]}, "run_times": {"this_property": ["r²SCAN single point with electric field gradients (8 atoms, 325 k-points): 6 s on 4 vCPUs (AMD EPYC)."]}}